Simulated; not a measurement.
{"formula": "La2MgPtO6", "space_group": "P2_1/c", "property": "point defect", "of": {"defect": "O vacancy", "site": ["O", "4e", 0.3372, 0.2129, 0.0446]}, "method": {"name": "HSE06 supercell at one k-point, with the atoms held where r²SCAN left them after a search in PBEsol, and corrected for its size", "program": "VASP 6.6.1, with our DFT code for the band gap and the permittivities, and pydefect 0.10.1 for the correction", "known_error": "Seven anion vacancies' levels were 0.5 eV from measured ones on average."}, "notes": ["The remaining notes are on the crystal's structure and ground state.", "In our tests on compounds of Rh, Ir, Pd, Pt or Au with oxygen or a halogen, the gap in r²SCAN was typically 30 to 50% narrower than HSE06's, which may itself be too wide."], "caution": "Some of these results are doubtful; see the notes after them.", "structure": {"cell": {"a": 5.589, "b": 5.642, "c": 9.692, "beta": 125.23}, "sites": [["La", "4e", 0.2589, 0.0414, 0.7498], ["Mg", "2a", 0, 0, 0], ["Pt", "2d", 0.5, 0, 0.5], ["O", "4e", 0.1695, 0.0187, 0.2519], ["O", "4e", 0.2567, 0.7087, 0.0443], ["O", "4e", 0.3372, 0.2129, 0.0446]], "relaxed_in": "r²SCAN", "starting_structure": "a calculated one from the Open Quantum Materials Database"}, "values": {"host_band_gap_eV": 3.9, "stable_charges": [2, 1, 0], "further_charges_may_be_stable": true, "transition_levels": [{"charges": "+2/+1", "above_valence_band_eV": 0.28, "below_conduction_band_eV": 3.62}, {"charges": "+1/0", "above_valence_band_eV": 1.09, "below_conduction_band_eV": 2.8}]}, "ground_state": {"method": "r²SCAN", "program": "our DFT code", "energy_above_hull_meV_per_atom": 0, "magnetic_order": "none"}, "notes_on_the_results": {"notes": ["Charges from +2 to 0 were calculated, in a supercell of 80 atoms whose images lie 11.2 Å apart. There, at one mean-value k-point, away from Γ, VASP relaxed eight defect structures with PBEsol, and then, with r²SCAN, the best at each charge that the defect held. A relaxation stops, often at its first step in the second functional, once it is predicted to gain under 4 meV more in the first or 8 meV in the second, and that gain is counted. One that runs out of steps may have up to 50 meV left. The size correction (after Kumagai and Oba) uses a static permittivity of 18.6 to 19.2 by axis. Of three sites it is on the one that is lowest at a charge of +2, by 0.02 and 0.05 eV in PBEsol. Its other charges were started only there, and on another site its levels may differ.", "VASP then ran HSE06 on three of the defect's structures and on the perfect cell, with the atoms held. Those are the states that were stable in r²SCAN or might become so, and the hybrid hasn't tested any other charge. The valence-band top is the perfect cell's highest level, moved by r²SCAN's step from its k-point to the true top, and the gap of 3.9 eV is HSE06's by our DFT code. These values leave out spin–orbit coupling, which narrows the ground state's gap by 0.09 eV.", "As the Fermi level rises through the gap, the defect's charge goes from +2 to +1, then 0. (+2/+1) lies 0.28 eV above the valence-band top and 3.62 eV below the conduction-band bottom. (+1/0) lies 1.09 eV above the valence-band top and 2.80 eV below the conduction-band bottom. No negative state was found to be stable in the gap.", "Counting from the valence-band top, the study from r²SCAN's energies, in the same gap, has (+2/+1) at 0.46 eV; (+1/0) at 1.15 eV.", "At a charge of +2, its nearest Pt (at first 2.02 Å away) moves by under 0.05 Å on average, its nearest Mg (at first 2.06 Å away) moves about 0.15 Å outwards, and its nearest La (at first 2.44 Å away) moves about 0.15 Å outwards. At a charge of +1, with one unpaired electron and 86% of the atoms' spin on one Pt and one O, its nearest Pt (at first 2.02 Å away) moves about 0.1 Å inwards, its nearest Mg (at first 2.06 Å away) moves about 0.15 Å outwards, and its nearest La (at first 2.44 Å away) moves about 0.1 Å outwards. At a charge of 0, its nearest Pt (at first 2.02 Å away) moves about 0.35 Å inwards, its nearest Mg (at first 2.06 Å away) moves about 0.15 Å outwards, and its nearest La (at first 2.44 Å away) moves by under 0.05 Å on average.", "At a charge of +2, HSE06 leaves a force of 1.4 eV/Å, net of any in the perfect cell, on an atom, so that state might gain up to some tenths of an eV by relaxing.", "No run was made at a negative charge, since the search stops where PBEsol shows no level of the defect's own for more electrons, so such a state isn't ruled out. That near the valence-band top, and at so high a charge, (+2/+1) may not lie in the gap at all, given the error of the correction for the cell's size.", "In the study in r²SCAN, the last hole at a charge of +2 is bound hardly more deeply, if at all, than one that traps itself in the perfect crystal, which gains 0.34 eV with its self-interaction avoided. So it may belong or pass to the host, and that charge may not be stable. In such a compound of Pt, HSE06's gap may be too wide as well as too narrow, and the levels' depths err with it."]}, "run_times": {"this_property": ["Our DFT code, r²SCAN single point (20 atoms, 36 k-points): 13 s on 4 vCPUs (AMD EPYC).", "Our DFT code, HSE06 single point with band energies (20 atoms, 32 k-points, bands at 1 k-point): 1.9 min on 16 vCPUs (AMD EPYC).", "Our DFT code, r²SCAN single point with band energies (20 atoms, 72 k-points, bands at 4 k-points): 22 s on 4 vCPUs (AMD EPYC).", "Our DFT code, r²SCAN DFPT Γ-point phonons, permittivity and Born charges with their ground state (20 atoms, 75 k-points, further k-points of its own for the field's response): 63 s on 16 vCPUs (AMD EPYC).", "pydefect, finite-size charge corrections, 10 runs: 2 s each on 4 vCPUs, summing to 20 s.", "Its runs, timed or not, include those on the perfect crystal, and the semilocal search for the defect's structures."]}}